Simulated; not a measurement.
{"material": "amorphous Sr₀.₆Zn₀.₄O₁ on monolayer MoSe₂", "family": "amorphous insulators on monolayer channels", "design": {"channel": "MoSe2", "host": "Sr", "guest": "Zn", "share": 0.4, "nitrogen": 0}, "what": "one periodic stack of amorphous Sr₀.₆Zn₀.₄O₁ and monolayer MoSe₂, with two interfaces", "formula": "Mo12Sr40Zn27H8O71Se24", "method": "A stack is periodic, with one perfect trigonal prismatic sheet of 12 formula units between the two faces of a film of the insulator. The film was melted and quenched alone by the learned potential PET-MAD, with every mass set to 25 u, and four hydrogens on each face, which extra anions balance (two H₂O in an oxide). Restraints kept it within 21 Å, the anions apart, and each hydrogen on an anion near its face. That potential, with D3's dispersion, laid the sheet on the film and set the stack's height. Then r²SCAN+rVV10 relaxed its atoms for up to about eight steps at Γ, and r²SCAN at one other k-point lined up the sheet and the film's middle by the potentials at their atoms. The insulator's edges are medians over 6 cells of the glass alone, which PET-MAD quenched and r²SCAN relaxed. They are from PBE0 with 1/ε∞ of exact exchange, in one snapshot of PET-MAD's zero-point and 300 K vibrations. The sheet is cut from the 2H crystal, as r²SCAN+rVV10 relaxes that. Its edges are the free sheet's in HSE06, each moved as spin–orbit coupling moves r²SCAN's. The code is our DFT code, but for the crystal, the spin–orbit shifts and the glass's ε∞, which are VASP's.", "check_against_measurements": {"summary": "This method failed its check, against 20 barriers for holes by photoemission on MoS₂ and WS₂ of one or more layers. A change of insulator was 1.31 eV off (root mean square), where 0.5 was allowed and predicting no change gives 1.28. The values were 1.0 eV off, and the worst, one each of TiO₂ and ZnO, 2.5 eV. Three changes of channel on silica were 0.95 eV off, against 0.57. Six conduction edges by internal photoemission were from 0.4 eV too low to 1.4 eV too high. These figures are from before hydrogen was tethered to the anions in the melt. The channel's gap, which the barrier for electrons subtracts, is unchecked, as are the density, the permittivity and the bonds.", "properties": {}}, "caveats": ["The barriers rest on the dipoles of the film's faces, which the potential and the assumed amount of hydrogen set, and the standard errors leave that out. The potential feels no long-range field, and nothing keeps a film unpolarised. So a stack's barriers are for the film's middle, between faces whose own can differ by 2 eV. An insulator that is grown on a sheet may meet it quite differently, and its screening of the sheet's gap isn't included.", "A stack has a gap if r²SCAN gives it over 0.3 eV at its one k-point. The others are averaged in, and the mean is unsound if they are the majority.", "By our own rule, a cell is partly crystallised if its cations' strongest Bragg peak is over half a perfect crystal's. Glassy ones have 0.15 to 0.4 of it, and some lie between.", "The hybrid's gaps of these glasses can miss those of real films by about 2 eV either way. Silica's is 9.9 eV against a measured 8.9 (Afanas'ev and Stesmans, 2000).", "The quick quench leaves defects in some films, such as molecules of water, or silicon with under four anions."], "this_stack": {"electron_barrier_ev": null, "hole_barrier_ev": null, "r2scan_gap_at_one_k_point_ev": 0.137}, "mean_of_all_stacks": {"electron_barrier_ev": null, "hole_barrier_ev": null, "percent_with_a_gap": 25.0}, "partly_crystallised": false, "strongest_bragg_peak_of_the_cations": 0.138, "closest_pair_across_without_hydrogen": {"atoms": "Se–O", "angstrom": 3.22}, "hydrogens_on_no_anion": 0, "oxygens_with_two_or_more_hydrogens": 0, "quench_ps": 15.9, "structure_from_learned_potential": {"lattice_angstrom": [[11.46, 0.0, 0.0], [-5.73, 9.924, 0.0], [0.0, 0.0, 27.772]], "sites_fractional": [["Mo", 0.1587, 0.6527, 0.0532], ["Se", 0.8275, 0.3203, 0.9933], ["Se", 0.8241, 0.3197, 0.1126], ["Mo", 0.3259, 0.9855, 0.0522], ["Se", 0.9919, 0.653, 0.9935], ["Se", 0.9899, 0.6502, 0.1119], ["Mo", 0.1602, 0.1546, 0.0544], ["Se", 0.8254, 0.8204, 0.9942], ["Se", 0.826, 0.8188, 0.1137], ["Mo", 0.325, 0.4852, 0.0543], ["Se", 0.9927, 0.1541, 0.9958], ["Se", 0.9931, 0.1541, 0.1141], ["Mo", 0.4927, 0.8188, 0.0536], ["Se", 0.1596, 0.4864, 0.9948], ["Se", 0.1592, 0.4883, 0.1139], ["Mo", 0.4925, 0.3216, 0.0524], ["Se", 0.1578, 0.9857, 0.9949], ["Se", 0.1605, 0.9861, 0.1125], ["Mo", 0.6596, 0.6517, 0.054], ["Se", 0.3242, 0.3199, 0.9938], ["Se", 0.3273, 0.3202, 0.1137], ["Mo", 0.8266, 0.9863, 0.0546], ["Se", 0.4922, 0.6505, 0.9952], ["Se", 0.4925, 0.6529, 0.1134], ["Mo", 0.6604, 0.1541, 0.0525], ["Se", 0.3266, 0.8183, 0.9933], ["Se", 0.3258, 0.8202, 0.1126], ["Mo", 0.8237, 0.4851, 0.0527], ["Se", 0.4928, 0.1532, 0.9926], ["Se", 0.4914, 0.1532, 0.1099], ["Mo", 0.9911, 0.8187, 0.0537], ["Se", 0.6594, 0.4875, 0.9929], ["Se", 0.658, 0.4841, 0.1133], ["Mo", 0.9929, 0.3212, 0.0543], ["Se", 0.6609, 0.9861, 0.9941], ["Se", 0.6584, 0.9873, 0.113], ["Sr", 0.2949, 0.4106, 0.3037], ["Sr", 0.1091, 0.0885, 0.8935], ["Zn", 0.9033, 0.2648, 0.5994], ["Zn", 0.3287, 0.0883, 0.8263], ["O", 0.7234, 0.4453, 0.3711], ["Zn", 0.8082, 0.1317, 0.713], ["Zn", 0.0583, 0.0804, 0.5159], ["O", 0.824, 0.433, 0.8396], ["O", 0.2446, 0.2033, 0.5888], ["Sr", 0.1755, 0.6985, 0.606], ["Sr", 0.0694, 0.232, 0.4144], ["O", 0.9448, 0.2394, 0.6659], ["O", 0.0984, 0.3994, 0.2735], ["O", 0.1172, 0.0789, 0.2349], ["Sr", 0.5176, 0.0169, 0.7558], ["Zn", 0.2936, 0.0696, 0.7028], ["O", 0.9344, 0.9027, 0.6958], ["O", 0.9616, 0.157, 0.5532], ["O", 0.4248, 0.5641, 0.4908], ["O", 0.8556, 0.221, 0.3973], ["O", 0.9208, 0.5523, 0.2876], ["O", 0.9411, 0.6895, 0.6232], ["O", 0.5593, 0.1051, 0.481], ["O", 0.6848, 0.7088, 0.4277], ["Sr", 0.4081, 0.3536, 0.7732], ["Sr", 0.4057, 0.8994, 0.8716], ["Zn", 0.5536, 0.2748, 0.3775], ["O", 0.2973, 0.4329, 0.3889], ["Zn", 0.0121, 0.523, 0.8393], ["O", 0.7262, 0.4134, 0.6544], ["Sr", 0.9361, 0.4619, 0.402], ["O", 0.2055, 0.9232, 0.6543], ["O", 0.9539, 0.9792, 0.4589], ["Zn", 0.9092, 0.8044, 0.5799], ["Sr", 0.5798, 0.6811, 0.5671], ["O", 0.9693, 0.7106, 0.3982], ["Zn", 0.6605, 0.7806, 0.2882], ["O", 0.9549, 0.8546, 0.8425], ["Sr", 0.9369, 0.4645, 0.6974], ["Sr", 0.4417, 0.6829, 0.677], ["O", 0.5393, 0.1005, 0.3644], ["Zn", 0.6403, 0.3015, 0.708], ["O", 0.1664, 0.8975, 0.3122], ["Sr", 0.8059, 0.1954, 0.4817], ["O", 0.5461, 0.7993, 0.8897], ["Zn", 0.5876, 0.1856, 0.5456], ["O", 0.636, 0.417, 0.7592], ["Sr", 0.7367, 0.6263, 0.6822], ["Sr", 0.6285, 0.0218, 0.2387], ["O", 0.4026, 0.039, 0.568], ["O", 0.9636, 0.6715, 0.7339], ["Zn", 0.0956, 0.8222, 0.8578], ["O", 0.0104, 0.4504, 0.5807], ["O", 0.6649, 0.8804, 0.5094], ["Sr", 0.0613, 0.8067, 0.4768], ["O", 0.7741, 0.9005, 0.2327], ["Zn", 0.3601, 0.4008, 0.4492], ["O", 0.8015, 0.6878, 0.5251], ["Sr", 0.1845, 0.6705, 0.2714], ["Sr", 0.2608, 0.1032, 0.3605], ["Sr", 0.3661, 0.1604, 0.4959], ["O", 0.4526, 0.3056, 0.3196], ["O", 0.5261, 0.5514, 0.6399], ["O", 0.8661, 0.0571, 0.77], ["Sr", 0.2596, 0.6015, 0.4343], ["O", 0.1991, 0.6638, 0.3599], ["O", 0.6444, 0.9499, 0.697], ["Zn", 0.0271, 0.803, 0.6807], ["O", 0.7461, 0.2391, 0.7482], ["O", 0.4348, 0.7931, 0.794], ["O", 0.1773, 0.6933, 0.5115], ["O", 0.0816, 0.9416, 0.5499], ["O", 0.266, 0.9534, 0.4258], ["Zn", 0.7762, 0.9002, 0.7202], ["O", 0.8513, 0.4421, 0.4859], ["O", 0.5733, 0.3445, 0.5454], ["Sr", 0.7543, 0.8795, 0.8386], ["O", 0.5225, 0.5668, 0.8367], ["O", 0.7086, 0.9562, 0.3224], ["O", 0.2294, 0.199, 0.7087], ["Zn", 0.4604, 0.0041, 0.4246], ["O", 0.1925, 0.598, 0.6803], ["Sr", 0.4547, 0.829, 0.341], ["Sr", 0.8631, 0.8964, 0.3775], ["O", 0.2357, 0.1923, 0.8253], ["Sr", 0.0293, 0.0816, 0.6362], ["O", 0.6936, 0.7363, 0.7581], ["Zn", 0.0313, 0.508, 0.5116], ["O", 0.073, 0.4586, 0.7802], ["Zn", 0.7975, 0.8256, 0.4848], ["Sr", 0.9741, 0.8319, 0.2588], ["O", 0.1606, 0.7019, 0.8463], ["Sr", 0.5327, 0.0046, 0.6321], ["O", 0.5489, 0.1864, 0.2205], ["Sr", 0.8079, 0.4897, 0.5744], ["Zn", 0.5538, 0.7433, 0.4559], ["O", 0.2109, 0.2371, 0.4816], ["O", 0.0576, 0.1051, 0.3436], ["O", 0.3662, 0.5281, 0.752], ["Zn", 0.9401, 0.3979, 0.2847], ["O", 0.2707, 0.972, 0.7661], ["O", 0.0732, 0.3997, 0.4697], ["O", 0.482, 0.1425, 0.6866], ["O", 0.7173, 0.1417, 0.5753], ["Zn", 0.7236, 0.1278, 0.3498], ["O", 0.7976, 0.8759, 0.6037], ["Sr", 0.6809, 0.495, 0.4684], ["O", 0.7798, 0.7171, 0.3141], ["Sr", 0.8042, 0.619, 0.8014], ["Sr", 0.1935, 0.3727, 0.5439], ["O", 0.4295, 0.7749, 0.5991], ["O", 0.4105, 0.8795, 0.2619], ["Sr", 0.6645, 0.3657, 0.2788], ["O", 0.072, 0.4073, 0.8789], ["O", 0.4587, 0.827, 0.431], ["O", 0.4832, 0.6426, 0.3039], ["O", 0.5197, 0.1347, 0.8288], ["O", 0.13, 0.7983, 0.2113], ["Zn", 0.518, 0.6844, 0.7801], ["O", 0.4723, 0.3234, 0.4301], ["Sr", 0.9575, 0.1396, 0.2769], ["Zn", 0.1555, 0.8033, 0.3718], ["O", 0.7801, 0.2279, 0.2854], ["O", 0.8869, 0.085, 0.8819], ["Sr", 0.0665, 0.0171, 0.7675], ["Sr", 0.8967, 0.2474, 0.8191], ["Sr", 0.1945, 0.7232, 0.7546], ["Zn", 0.2394, 0.0266, 0.5934], ["O", 0.2461, 0.9791, 0.8847], ["Sr", 0.4261, 0.8676, 0.5192], ["Sr", 0.1629, 0.3828, 0.7129], ["Zn", 0.7755, 0.9971, 0.5631], ["Sr", 0.4639, 0.3197, 0.6259], ["Sr", 0.5605, 0.5415, 0.3647], ["Zn", 0.862, 0.6207, 0.3424], ["Sr", 0.313, 0.0145, 0.2435], ["Zn", 0.6639, 0.3053, 0.8076], ["Sr", 0.2812, 0.5503, 0.8349], ["H", 0.5539, 0.2144, 0.1876], ["H", 0.7632, 0.861, 0.2012], ["H", 0.1178, 0.7668, 0.1787], ["H", 0.1198, 0.0974, 0.201], ["H", 0.5613, 0.7902, 0.9232], ["H", 0.0515, 0.403, 0.9126], ["H", 0.8575, 0.1002, 0.9125], ["H", 0.5367, 0.6069, 0.8682]]}, "structure_after_r2scan": {"lattice_angstrom": [[11.46, 0.0, 0.0], [-5.73, 9.924, 0.0], [0.0, 0.0, 27.772]], "sites_fractional": [["Mo", 0.0974, 0.6485, 0.0562], ["Se", 0.7637, 0.314, 0.9964], ["Se", 0.7641, 0.3156, 0.1164], ["Mo", 0.2633, 0.9795, 0.0557], ["Se", 0.9301, 0.6472, 0.9961], ["Se", 0.9299, 0.6472, 0.1161], ["Mo", 0.0967, 0.1475, 0.0567], ["Se", 0.763, 0.8141, 0.9964], ["Se", 0.7622, 0.8123, 0.1156], ["Mo", 0.2628, 0.4806, 0.0566], ["Se", 0.9302, 0.1486, 0.9976], ["Se", 0.9304, 0.1476, 0.117], ["Mo", 0.4298, 0.8132, 0.0562], ["Se", 0.096, 0.4811, 0.9973], ["Se", 0.0973, 0.4822, 0.1167], ["Mo", 0.4294, 0.3135, 0.0557], ["Se", 0.096, 0.9794, 0.9971], ["Se", 0.0966, 0.9803, 0.116], ["Mo", 0.5953, 0.6461, 0.056], ["Se", 0.2626, 0.314, 0.9962], ["Se", 0.2638, 0.3142, 0.1162], ["Mo", 0.7637, 0.981, 0.0567], ["Se", 0.4282, 0.6458, 0.9963], ["Se", 0.4298, 0.647, 0.1163], ["Mo", 0.5966, 0.149, 0.0568], ["Se", 0.2642, 0.8137, 0.9956], ["Se", 0.265, 0.8143, 0.1159], ["Mo", 0.7635, 0.4806, 0.056], ["Se", 0.4301, 0.1468, 0.9957], ["Se", 0.4263, 0.1459, 0.1152], ["Mo", 0.9292, 0.8131, 0.0562], ["Se", 0.5968, 0.4803, 0.9959], ["Se", 0.5961, 0.4796, 0.1157], ["Mo", 0.93, 0.3148, 0.0571], ["Se", 0.5973, 0.9831, 0.9972], ["Se", 0.5961, 0.9808, 0.1161], ["Sr", 0.3144, 0.4122, 0.296], ["Sr", 0.123, 0.0908, 0.8882], ["Zn", 0.9178, 0.2584, 0.5976], ["Zn", 0.347, 0.0906, 0.8258], ["O", 0.7343, 0.4469, 0.3675], ["Zn", 0.8217, 0.1289, 0.7109], ["Zn", 0.0702, 0.0728, 0.5149], ["O", 0.8401, 0.4295, 0.8403], ["O", 0.2588, 0.1971, 0.585], ["Sr", 0.1902, 0.6904, 0.6044], ["Sr", 0.0837, 0.2292, 0.4118], ["O", 0.9605, 0.2388, 0.6649], ["O", 0.113, 0.4043, 0.2723], ["O", 0.1724, 0.1493, 0.2456], ["Sr", 0.5327, 0.0133, 0.755], ["Zn", 0.3031, 0.0568, 0.7007], ["O", 0.9524, 0.8998, 0.6933], ["O", 0.9724, 0.1485, 0.5524], ["O", 0.4293, 0.5543, 0.4888], ["O", 0.8632, 0.196, 0.3957], ["O", 0.9362, 0.5672, 0.2852], ["O", 0.9547, 0.6802, 0.6226], ["O", 0.5753, 0.0994, 0.4798], ["O", 0.6943, 0.6997, 0.4285], ["Sr", 0.4183, 0.3341, 0.761], ["Sr", 0.414, 0.8906, 0.8685], ["Zn", 0.5648, 0.2728, 0.3724], ["O", 0.31, 0.4226, 0.384], ["Zn", 0.0285, 0.5205, 0.839], ["O", 0.7367, 0.4074, 0.6531], ["Sr", 0.9335, 0.443, 0.4013], ["O", 0.2235, 0.9117, 0.6524], ["O", 0.9603, 0.9739, 0.459], ["Zn", 0.9193, 0.7955, 0.5801], ["Sr", 0.5866, 0.6713, 0.5666], ["O", 0.9961, 0.6883, 0.4001], ["Zn", 0.6857, 0.7879, 0.2855], ["O", 0.9732, 0.861, 0.8412], ["Sr", 0.9505, 0.4627, 0.6941], ["Sr", 0.4586, 0.6814, 0.6768], ["O", 0.5453, 0.0953, 0.3622], ["Zn", 0.6561, 0.2986, 0.7079], ["O", 0.2043, 0.9151, 0.3189], ["Sr", 0.8184, 0.1801, 0.482], ["O", 0.5712, 0.819, 0.8954], ["Zn", 0.6036, 0.181, 0.544], ["O", 0.6525, 0.4153, 0.7597], ["Sr", 0.7501, 0.6212, 0.6805], ["Sr", 0.6485, 0.0333, 0.2377], ["O", 0.4167, 0.0346, 0.5665], ["O", 0.9765, 0.6664, 0.733], ["Zn", 0.1117, 0.8244, 0.8556], ["O", 0.0264, 0.4441, 0.5785], ["O", 0.6743, 0.8715, 0.5091], ["Sr", 0.071, 0.7984, 0.4772], ["O", 0.8074, 0.9213, 0.2331], ["Zn", 0.3725, 0.3949, 0.4461], ["O", 0.8141, 0.678, 0.5248], ["Sr", 0.1924, 0.7077, 0.27], ["Sr", 0.2707, 0.1104, 0.37], ["Sr", 0.3799, 0.1551, 0.4953], ["O", 0.463, 0.2929, 0.3147], ["O", 0.5346, 0.5423, 0.64], ["O", 0.8801, 0.0531, 0.7679], ["Sr", 0.2698, 0.5973, 0.4294], ["O", 0.2277, 0.6737, 0.3543], ["O", 0.6573, 0.9474, 0.6958], ["Zn", 0.0424, 0.7972, 0.6789], ["O", 0.7604, 0.2358, 0.7476], ["O", 0.4476, 0.7868, 0.7939], ["O", 0.1903, 0.6863, 0.5093], ["O", 0.0907, 0.934, 0.5503], ["O", 0.2819, 0.9518, 0.4299], ["Zn", 0.7922, 0.8976, 0.7163], ["O", 0.8581, 0.426, 0.4851], ["O", 0.5874, 0.3394, 0.5433], ["Sr", 0.7651, 0.8767, 0.8356], ["O", 0.5687, 0.6123, 0.8427], ["O", 0.7157, 0.9639, 0.3168], ["O", 0.2365, 0.1871, 0.7042], ["Zn", 0.4764, 0.0004, 0.4235], ["O", 0.2091, 0.5956, 0.6807], ["Sr", 0.4682, 0.828, 0.3362], ["Sr", 0.8402, 0.9151, 0.382], ["O", 0.2565, 0.1971, 0.8217], ["Sr", 0.0457, 0.08, 0.6343], ["O", 0.7087, 0.7327, 0.7539], ["Zn", 0.0423, 0.5014, 0.5087], ["O", 0.0907, 0.4566, 0.7797], ["Zn", 0.8083, 0.8162, 0.4856], ["Sr", 0.0148, 0.8978, 0.2771], ["O", 0.1737, 0.7007, 0.8468], ["Sr", 0.5427, 0.0009, 0.6311], ["O", 0.5825, 0.2061, 0.2165], ["Sr", 0.822, 0.4818, 0.573], ["Zn", 0.5614, 0.7334, 0.4561], ["O", 0.2214, 0.227, 0.4772], ["O", 0.0517, 0.0766, 0.3426], ["O", 0.3835, 0.5184, 0.753], ["Zn", 0.9639, 0.4191, 0.2822], ["O", 0.2846, 0.9682, 0.7664], ["O", 0.0835, 0.3938, 0.4652], ["O", 0.494, 0.1409, 0.6874], ["O", 0.7301, 0.134, 0.5747], ["Zn", 0.7284, 0.1317, 0.3477], ["O", 0.8041, 0.8632, 0.6039], ["Sr", 0.6904, 0.4857, 0.4679], ["O", 0.8055, 0.7383, 0.3203], ["Sr", 0.8171, 0.6173, 0.801], ["Sr", 0.2063, 0.3669, 0.5395], ["O", 0.443, 0.7698, 0.5982], ["O", 0.4277, 0.8961, 0.2578], ["Sr", 0.6905, 0.3851, 0.2768], ["O", 0.0894, 0.4021, 0.8785], ["O", 0.4742, 0.8218, 0.4273], ["O", 0.5093, 0.6449, 0.2992], ["O", 0.5349, 0.1296, 0.8288], ["O", 0.1456, 0.8583, 0.2167], ["Zn", 0.5353, 0.6799, 0.7788], ["O", 0.4827, 0.3155, 0.4269], ["Sr", 0.9691, 0.1579, 0.2807], ["Zn", 0.1824, 0.8066, 0.376], ["O", 0.7989, 0.2453, 0.2866], ["O", 0.9012, 0.0823, 0.88], ["Sr", 0.0787, 0.013, 0.7649], ["Sr", 0.9121, 0.2453, 0.8161], ["Sr", 0.2064, 0.7179, 0.7543], ["Zn", 0.2516, 0.019, 0.5919], ["O", 0.2604, 0.9808, 0.885], ["Sr", 0.4372, 0.8619, 0.5176], ["Sr", 0.177, 0.3813, 0.7111], ["Zn", 0.7859, 0.987, 0.5636], ["Sr", 0.4776, 0.3124, 0.6228], ["Sr", 0.576, 0.5436, 0.3631], ["Zn", 0.8836, 0.633, 0.3441], ["Sr", 0.3555, 0.062, 0.2564], ["Zn", 0.6783, 0.3027, 0.8081], ["Sr", 0.2957, 0.5339, 0.832], ["H", 0.5681, 0.2299, 0.1848], ["H", 0.8078, 0.8842, 0.2019], ["H", 0.1108, 0.8207, 0.1856], ["H", 0.1802, 0.1662, 0.2113], ["H", 0.6028, 0.8319, 0.9281], ["H", 0.0619, 0.3951, 0.9116], ["H", 0.8724, 0.1041, 0.9095], ["H", 0.5599, 0.658, 0.8709]]}, "definitions": "The barrier for holes is the channel's valence edge less the insulator's, and that for electrons is the insulator's conduction edge less the channel's. By our own rule, the glass's valence edge passes over one filled level for every 20 anions, which in oxides usually puts it 0.2 to 0.7 eV under the highest, and with nitrogen can put it further. Its conduction edge passes over up to as many empty levels that are spread over fewer than ten atoms.", "notes_on_the_results": {"why_null": "Most of this design's stacks have no gap, so charge can cross their interfaces and pin the line-up. The mean barriers are left null, as are those of each stack with no gap."}, "run_times": ["r²SCAN and HSE06 on the channel in our DFT code, 2 runs (3 to 12 atoms): 10 to 58 s each on 16 vCPUs (AMD EPYC).", "melt, quench and vibrations of the glass with PET-MAD, 6 runs (114 atoms): 1,550 to 1,658 s each on 4 vCPUs (AMD EPYC).", "r²SCAN relaxation of the glass in our DFT code, 6 runs (114 atoms): 339 to 932 s each on 16 vCPUs (AMD EPYC).", "levels of the glass in our DFT code, once with HSE06 and twice with dielectric-dependent PBE0, 6 runs (114 atoms): 404 to 827 s each on 16 vCPUs (AMD EPYC, Intel Xeon).", "melt and quench of the film with PET-MAD, 16 runs (146 atoms): 1,194 to 2,770 s each on 4 vCPUs (AMD EPYC, Intel Xeon).", "relaxation of the sheet on the film with PET-MAD and D3, 16 runs (182 atoms): 185 to 622 s each on 4 vCPUs (AMD EPYC, Intel Xeon).", "r²SCAN+rVV10 relaxation of the stack in our DFT code, 16 runs (182 atoms): 108 to 421 s each on 16 vCPUs (AMD EPYC, Intel Xeon)."]}